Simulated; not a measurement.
{"series": "Capture at the levels of v_Hf–Li_i in monoclinic HfO₂", "what_changes": "the charge", "about": "These values are gathered from the members' own records, and the series may have further members that aren't given here. A pair of members is compared in the methods that have both. The methods disagree on it if two put it in opposite orders, each by more than any stated margin, and it's otherwise too close to tell if one is within that margin. Signs are counted likewise. A percentage is null where the mean size is within the margin. Agreement between methods doesn't show that they're right.", "quantities": [{"quantity": "the level above the valence band, in eV", "methods_and_checks": ["DFT, in supercells of 120 to 224 sites, with the screened hybrid HSE06, r²SCAN with 1/ε∞ of exact exchange (DD-r²SCAN), the middle-range hybrid HISS and plain r²SCAN. Each has its own band edges and its own curves, along the line between the two charges' minima. A small v is a vacancy. HSE06's levels passed their lab check, missing 55 measured ones, mostly in Si, Ge and GaN, by 0.13 eV on average (10% of the gap), while HISS's and r²SCAN's failed it. HSE06's differences within a host missed by 0.14 eV, nearly their own mean size, its only three in oxides were about 0.4 eV too shallow, and no gate oxide or silicon nitride was checked."], "members": [{"member": "(+2/+1)", "note": "Its own record has further notes. It's outside the gap in r²SCAN.", "HSE06": 0.33, "DD-r²SCAN": 0.75, "HISS": 0.74, "r²SCAN": -0.29}, {"member": "(+1/0)", "note": "0 is never the stable charge. Its own record has further notes.", "HSE06": 1.53, "DD-r²SCAN": 1.81, "HISS": 2.06, "r²SCAN": 0.62}, {"member": "(0/-1)", "note": "0 is never the stable charge.", "HSE06": 1.49, "DD-r²SCAN": 1.89, "HISS": 1.97, "r²SCAN": 0.74}, {"member": "(-1/-2)", "note": "-2 is never the stable charge. Its own record has further notes.", "HSE06": 2.08, "DD-r²SCAN": 2.26, "HISS": 2.6}, {"member": "(-2/-3)", "note": "-2 is never the stable charge.", "HSE06": 1.4, "DD-r²SCAN": 1.92, "HISS": 2.02, "r²SCAN": 0.68}]}, {"quantity": "the mean of the two charges' relaxation energies, in eV", "methods_and_checks": ["DFT, in supercells of 120 to 224 sites, with the screened hybrid HSE06, r²SCAN with 1/ε∞ of exact exchange (DD-r²SCAN), the middle-range hybrid HISS and plain r²SCAN. Each has its own band edges and its own curves, along the line between the two charges' minima. A small v is a vacancy. These missed their lab check: 20 in HSE06, mostly in GaN, were too large by 0.17 eV on average (53% of their mean), as an offset and not a factor, though changes within a host were good to 28%."], "members": [{"member": "(+2/+1)", "note": "Its own record has further notes. HSE06's, DD-r²SCAN's, HISS's and r²SCAN's rest on an extended curve.", "HSE06": 1.42, "DD-r²SCAN": 1.42, "HISS": 1.56}, {"member": "(+1/0)", "note": "0 is never the stable charge. Its own record has further notes. r²SCAN's rests on an extended curve.", "HSE06": 3.15, "DD-r²SCAN": 3.33, "HISS": 3.69, "r²SCAN": 2.49}, {"member": "(0/-1)", "note": "0 is never the stable charge. HSE06's and r²SCAN's rest on an extended curve.", "HSE06": 1.53, "DD-r²SCAN": 1.57, "r²SCAN": 1.22}, {"member": "(-1/-2)", "note": "-2 is never the stable charge. Its own record has further notes. HSE06's, DD-r²SCAN's and HISS's rest on an extended curve. In r²SCAN the relaxation energy of v_Hf–Li_i(-1) is from a calculated point that the curves leave out, where the carrier has partly spread.", "HSE06": 3.44, "DD-r²SCAN": 3.64, "HISS": 4.08}, {"member": "(-2/-3)", "note": "-2 is never the stable charge. HSE06's, DD-r²SCAN's and r²SCAN's rest on an extended curve.", "HSE06": 1.36, "DD-r²SCAN": 1.49, "HISS": 1.6, "r²SCAN": 0.98}]}, {"quantity": "the classical barrier to capturing an electron, in eV, where the level is in the gap and the curves give one under 2.5", "methods_and_checks": ["DFT, in supercells of 120 to 224 sites, with the screened hybrid HSE06, r²SCAN with 1/ε∞ of exact exchange (DD-r²SCAN), the middle-range hybrid HISS and plain r²SCAN. Each has its own band edges and its own curves, along the line between the two charges' minima. A small v is a vacancy. These missed their lab check: half of 16 in HSE06 were 0.12 to 2.3 eV where the measured activation energy is under 0.09, so a high one doesn't show that the real capture is slow."], "members": [{"member": "(+2/+1)", "note": "Its own record has further notes. DD-r²SCAN's and HISS's rest on an extended curve."}, {"member": "(+1/0)", "note": "0 is never the stable charge. Its own record has further notes. HSE06's, DD-r²SCAN's, HISS's and r²SCAN's rest on an extended curve.", "HSE06": 0.0, "DD-r²SCAN": 0.0, "HISS": 0.02, "r²SCAN": 0.0}, {"member": "(0/-1)", "note": "0 is never the stable charge."}, {"member": "(-1/-2)", "note": "-2 is never the stable charge. Its own record has further notes. HSE06's, DD-r²SCAN's, HISS's and r²SCAN's rest on an extended curve.", "HSE06": 0.03, "DD-r²SCAN": 0.0, "HISS": 0.05, "r²SCAN": 0.01}, {"member": "(-2/-3)", "note": "-2 is never the stable charge."}]}, {"quantity": "the classical barrier to capturing a hole, in eV, where the level is in the gap and the curves give one under 2.5", "methods_and_checks": ["DFT, in supercells of 120 to 224 sites, with the screened hybrid HSE06, r²SCAN with 1/ε∞ of exact exchange (DD-r²SCAN), the middle-range hybrid HISS and plain r²SCAN. Each has its own band edges and its own curves, along the line between the two charges' minima. A small v is a vacancy. These missed their lab check: half of 16 in HSE06 were 0.12 to 2.3 eV where the measured activation energy is under 0.09, so a high one doesn't show that the real capture is slow."], "members": [{"member": "(+2/+1)", "note": "Its own record has further notes. HSE06's, DD-r²SCAN's and HISS's rest on an extended curve.", "DD-r²SCAN": 0.05, "HISS": 0.09}, {"member": "(+1/0)", "note": "0 is never the stable charge. Its own record has further notes."}, {"member": "(0/-1)", "note": "0 is never the stable charge. HSE06's, DD-r²SCAN's, HISS's and r²SCAN's rest on an extended curve.", "HSE06": 0.0, "DD-r²SCAN": 0.05, "HISS": 0.02, "r²SCAN": 0.03}, {"member": "(-1/-2)", "note": "-2 is never the stable charge. Its own record has further notes. HSE06's and r²SCAN's rest on an extended curve."}, {"member": "(-2/-3)", "note": "-2 is never the stable charge. HSE06's, DD-r²SCAN's, HISS's and r²SCAN's rest on an extended curve.", "HSE06": 0.01, "DD-r²SCAN": 0.05, "HISS": 0.05, "r²SCAN": 0.0}]}]}